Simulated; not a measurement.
{"formula": "ZrCuSi", "space_group": "I4/mmm", "property": "relaxed structure and formation energy", "method": {"name": "r²SCAN", "program": "dft", "known_error": "On alloys and other crystals with few anions or none in our tests, it missed measured formation enthalpies by 0.05 eV per atom and volumes by 1.5% on average. Its competing phases and elements may have used any of our builds. Put on one zero, their energies agreed within 0.13 meV per atom in nine of ten, but about one magnetic run in fifty ended in another state."}, "notes": ["A learned potential took the relaxation's first steps, and DFT finished it. No distortion of lower symmetry was looked for, except any that an order of spins or orbitals brings, so the crystal may be unstable against one.", "The hull is built from a list of measured and predicted phases of these elements, in the same method. Most of those were relaxed by a learned potential and then loosely by DFT, which in a few left the potential's cell as it was.", "In our tests the cohesive energies of 22 transition metals missed by 0.4 eV per atom on average, and a compound carries its elements' errors in proportion.", "The states at the Fermi level are averaged over about 0.1 eV.", "The formation energy is relative to ω-Zr (lower in r²SCAN than its usual form), fcc Cu and diamond Si."], "values": {"formation_energy_eV_per_atom": -0.704, "energy_above_hull_meV_per_atom": 5, "cohesive_energy_eV_per_atom": 5.45, "band_gap_eV": 0.0, "states_at_fermi_level_per_eV_per_atom": 0.31, "unenhanced_sommerfeld_coefficient_mJ_per_K2_per_mol_of_atoms": 0.74, "density_g_per_cm3": 6.49, "volume_Å3_per_atom": 15.59, "magnetic_order": "none", "dimensions_of_bonding": 3, "is_polar": false, "nearest_neighbours_Å": {"Cu–Si": 2.47, "Zr–Si": 2.73}, "neighbours": {"Zr": "5 Si (4 at 2.73 and 1 at 2.78 Å), 4 Cu at 2.94 Å and 4 Zr at 3.39 Å", "Cu": "4 Si at 2.47 Å, 4 Cu at 2.65 Å and 4 Zr at 2.94 Å [cuboctahedron]", "Si": "4 Cu at 2.47 Å and 5 Zr (4 at 2.73 and 1 at 2.78 Å)"}, "shortest_distances_of_other_pairs_Å": {"Si–Si": 3.21}, "lowest_mixture_of_other_formulas": [{"formula": "Zr2CuSi2", "space_group": "C2/m", "share_of_atoms": 0.833, "formation_energy_eV_per_atom": -0.812, "structure_is_from": "Alexandria"}, {"formula": "Cu", "share_of_atoms": 0.167}], "energy_above_that_mixture_meV_per_atom": -27}, "structure": {"cell": {"a": 3.748, "c": 13.313}, "sites": [["Zr", "4e", 0, 0, 0.1704], ["Cu", "4c", 0, 0.5, 0], ["Si", "4e", 0, 0, 0.3794]], "relaxed_in": "r²SCAN", "before_relaxation": {"source": "a calculated one from the Alexandria database", "space_group": "I4/mmm", "cell": {"a": 3.765, "c": 13.417}, "sites": [["Zr", "4e", 0, 0, 0.1709], ["Cu", "4c", 0, 0.5, 0], ["Si", "4e", 0, 0, 0.3781]]}}, "notes_on_the_results": {"notes": ["The crystal lies 5 meV per atom above another structure of this formula, one from the Materials Project in space group Pnma. That structure has a formation energy of −0.709 eV per atom and 15.4 Å³ per atom, and is listed with 12 atoms in its primitive cell. On its own mesh of k-points, that structure's gap is zero in r²SCAN. The Materials Project or the COD lists a sample in that space group.", "No lower state came from starting with parallel spins."]}, "run_times": {"relaxation_and_ground_state": ["The learned potential PET-MAD, first guess at the structure, which DFT may not use (6 atoms): 12 s on 4 vCPUs (Intel Xeon).", "r²SCAN single point, 5 runs (6 atoms): from 6 s (100 k-points, spin-polarised) to 14 s (1,125 k-points) on 4 vCPUs, summing to 43 s.", "r²SCAN relaxation (6 atoms, 400 k-points, 4 steps): 14 s on 4 vCPUs (AMD EPYC).", "r²SCAN single point with band energies (6 atoms, 512 k-points, bands at 223 k-points): 18 s on 4 vCPUs (AMD EPYC).", "Together these used 5.8 vCPU-minutes."]}}